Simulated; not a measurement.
{"material": "amorphous Ni₅₁Ta₂₄Zr₁₄P₁₁", "nominal_atomic_percent": {"Ni": 51.0, "P": 11.0, "Ta": 24.0, "Zr": 14.0}, "how_its_cells_were_made": "The learned potential PET-MAD-S 1.6 cooled 6 melts of about 100 atoms (starting temperature 2300 to 2700 K) at 26 to 30 K/ps, with its pressure corrected to DFT's, to 45% of their starting temperature, and then to 300 K in a few ps. VASP, in r²SCAN at one k-point, without spin, then relaxed each glass's atoms and volume at 0 K. So fast a quench leaves more disorder than a real glass has, and the composition may really crystallise or unmix.", "cell": "Number 1 of 6. One cell's values scatter about the glass's.", "atoms_in_the_cell": {"Ni": 50, "P": 11, "Ta": 23, "Zr": 14}, "structure": {"method": "A learned potential's quench, relaxed in r²SCAN by VASP.", "cubic_cell_side_angstrom": 11.136, "positions_angstrom": {"Ni": [[9.61, 4.1, 3.16], [9.79, 3.35, 7.84], [3.53, 6.06, 0.57], [10.08, 6.69, 0.16], [10.45, 1.39, 5.69], [0.37, 3.36, 1.77], [9.15, 8.67, 5.59], [10.47, 8.72, 10.17], [9.22, 7.92, 2.38], [2.4, 8.53, 7.63], [5.22, 0.83, 6.89], [7.18, 11.07, 2.93], [4.25, 0.04, 10.77], [2.17, 9.19, 9.99], [3.1, 6.77, 9.28], [4.52, 8.07, 4.38], [7.97, 5.81, 10.09], [8.28, 1.99, 4.32], [6.24, 6.0, 4.58], [10.69, 2.6, 10.39], [10.1, 5.12, 9.38], [3.29, 3.97, 8.9], [1.04, 10.03, 3.32], [4.06, 1.14, 4.95], [3.83, 1.44, 8.75], [9.0, 3.83, 5.62], [5.77, 2.94, 8.16], [9.53, 4.32, 0.53], [3.33, 10.26, 3.8], [6.17, 6.47, 0.51], [0.14, 7.61, 6.51], [8.98, 1.18, 11.13], [2.7, 2.37, 1.73], [6.46, 7.47, 9.02], [2.3, 4.86, 2.41], [0.9, 3.96, 8.7], [0.96, 2.77, 6.74], [0.31, 10.93, 10.44], [4.14, 9.79, 6.13], [10.61, 5.29, 6.93], [0.22, 10.07, 5.7], [5.57, 10.21, 4.44], [8.93, 10.31, 1.33], [4.96, 9.66, 2.08], [4.96, 6.99, 2.42], [6.31, 0.67, 9.08], [0.17, 9.66, 8.12], [4.92, 4.87, 6.91], [10.99, 8.12, 3.98], [1.5, 7.38, 0.28]], "P": [[3.39, 3.95, 0.25], [3.36, 3.14, 3.89], [6.51, 0.88, 4.92], [9.5, 10.61, 6.81], [1.1, 6.43, 4.68], [7.56, 4.33, 3.91], [6.94, 4.25, 0.31], [10.36, 2.06, 3.51], [6.54, 9.56, 9.49], [1.97, 11.12, 9.01], [7.4, 7.29, 6.05]], "Ta": [[11.12, 9.03, 1.39], [9.4, 6.26, 4.83], [2.19, 0.25, 6.58], [10.94, 1.2, 8.21], [4.28, 10.1, 8.51], [2.55, 7.62, 2.6], [11.11, 6.02, 2.32], [8.0, 8.25, 0.11], [5.25, 2.38, 10.78], [2.19, 8.56, 5.25], [2.06, 5.63, 7.01], [7.52, 4.92, 7.31], [6.62, 10.94, 0.48], [11.02, 0.92, 1.38], [1.65, 1.15, 3.91], [3.62, 5.59, 4.63], [1.99, 2.14, 10.35], [1.03, 4.87, 11.01], [8.11, 3.04, 9.64], [3.34, 2.95, 6.62], [8.1, 5.81, 1.93], [5.76, 3.26, 5.12], [0.7, 7.07, 8.96]], "Zr": [[8.91, 10.59, 9.39], [6.94, 9.81, 6.74], [4.53, 8.32, 11.07], [2.49, 10.61, 1.24], [0.78, 3.94, 4.58], [4.79, 7.33, 6.9], [7.9, 1.68, 7.02], [5.15, 4.46, 2.23], [4.87, 1.17, 2.55], [5.34, 5.22, 9.6], [9.07, 7.42, 8.2], [6.99, 8.38, 3.41], [7.83, 2.36, 1.82], [9.58, 10.63, 3.83]]}}, "density": {"method": "The volume that VASP's r²SCAN gave after the learned potential's quench.", "known_error": "Against 31 measured amorphous metals it was 3% high on average, and its root-mean-square error in a change was 9%.", "g_per_cm3": 10.5}, "resistivity": {"method": "Calculated by the Kubo–Greenwood formula, in r²SCAN without spin, by our plane-wave PAW DFT code, at 500 eV on a shifted 3×3×3 mesh. The formula's delta function is broadened to a half-width of 0.1 eV at 1/e of its height. The conductivity is averaged over the axes. The structure is VASP's relaxed one, with no thermal motion, so the temperature enters only by the Fermi function. Spin–orbit coupling, localisation beyond the cell, and a real sample's impurities, voids and surfaces are left out.", "known_error": "It narrowly missed our bar on 93 measured amorphous metals with under 40% of Mn, Fe and Co. It was about 10% low on average, and the root-mean-square error of the logarithm was 26% (32% among films), against 53% for one constant. By a split made afterwards, the 71 that are based on transition metals give 21% against 28%, with 83% of clearly different pairs in the right order, where our bar is 85%. All ten that measure over 300 µΩ cm came out at 0.4 to 0.7 of that. Only one of the 93 held nitrogen, and none was a boride or phosphide of an early transition metal.", "cautions": ["Some of these results are doubtful; see the notes after them."], "at_300_k_microohm_cm": 204.0, "at_other_broadenings_microohm_cm": {"0.05 eV": 210.0, "0.2 eV": 192.0, "0.4 eV": 180.0}, "notes_on_the_results": {"cautions": ["In this cell, the program found no broadening at which the conductivity is level at 300 K.", "The ten checked alloys that were calculated at over 200 µΩ cm came out at 0.5 to 1.4 of their measured values, and mostly too low."]}}, "density_of_states": {"method": "Our sums over the same levels, in r²SCAN without spin, by our plane-wave PAW DFT code, each broadened by exp(−x²/s²) with s = 0.15 eV, and counting both spins.", "known_error": "It wasn't checked against measurements. A measured Sommerfeld coefficient is larger than the bare one, by the electrons' coupling to vibrations and spins.", "at_the_fermi_level_per_ev_and_atom": 0.69}, "run_times": ["r²SCAN ground state and Kubo–Greenwood sums in our DFT code (98 atoms): 282 s on 16 vCPUs (AMD EPYC)."]}